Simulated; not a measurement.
{"formula": "USb2", "space_group": "P4/nmm", "property": "phonon-limited electrical resistivity", "method": {"name": "An attempt at harmonic phonons and their coupling to each spin's electrons by linear response in PBEsol, without spin–orbit coupling, and then at the Boltzmann equation with the spins held as they came out, whose result our own script scales to the converged plasma energies", "program": "dft"}, "notes": ["Magnons and disorder of the spins are left out. They add to the resistivity and mix the two spins' currents, the more so the nearer the ordering temperature is, which isn't calculated here. PBEsol treats the f electrons of U as ordinary band electrons, which is wrong where they are nearly localised. Spin–orbit coupling, which mixes the spins, is left out too, and may matter with U.", "The second relaxation and the linear response have no dispersion forces.", "These numbers are for spins that are held in order, which can itself make directions differ. If the real crystal orders only below 300 K, or not at all, then at 300 K its current isn't polarised, and any disordered moments may scatter more than the phonons do.", "It's in PBEsol since we don't run r²SCAN's linear response on magnets.", "The remaining notes are on the crystal's structure and ground state.", "A partly filled 5f shell has several states in r²SCAN, and a calculation can end in one that is up to 0.1 eV per atom above the lowest, with another gap and another ranking of the magnetic orders. In our tests, r²SCAN's volumes for metals with moments on uranium ran from 4% too small to 7% too large.", "DFT can miss strong correlation in the 5f bands of uranium, so the real states at the Fermi level may be quite different.", "r²SCAN+rVV10 can give a metal moments that are too large, or that the real one lacks, and can choose the wrong order."], "caution": "Some of these results are doubtful; see the notes after them.", "structure": {"origin_choice": 2, "cell": {"a": 4.316, "c": 8.841}, "sites": [["U", "2c", 0.25, 0.25, 0.2799], ["Sb", "2a", 0.75, 0.25, 0], ["Sb", "2c", 0.25, 0.25, 0.6392]], "relaxed_in": "r²SCAN+rVV10", "starting_structure": "a measured one from the Crystallography Open Database"}, "values": {"resistivity_300K_microohm_cm": null}, "measured": ["The measured Néel temperature is 202.3 K, from the thermal expansion, on a single crystal (Stillwell et al., arXiv:1609.09845, 2016)."], "ground_state": {"method": "r²SCAN+rVV10", "program": "dft", "energy_above_hull_meV_per_atom": 0, "magnetic_order": "antiferromagnetic"}, "notes_on_the_results": {"notes": ["No value is given. It is a semimetal or a poor metal, with a plasma energy of 0.93 eV and 2.82 states per eV per atom in PBEsol for both spins together, whose few or slow carriers depend too much on the functional and the mesh.", "Its Fermi surface has features that are too fine for the mesh. The run's numbers follow all the same. They may be far off.", "The DFT code relaxed the crystal again in PBEsol, starting from the ground state's magnetic order, where its volume is 6.1% smaller and its cell's proportions change by 3%. The moments within its atoms' spheres are 19% below the ground state's. Linear response gave its harmonic phonons and their coupling to each spin's electrons, on a mesh that stands for a supercell 12 Å wide.", "With the spins held as they came out, the Boltzmann equation gives a perfect crystal 134 μΩ cm from phonons at 300 K, as the inverse of its mean conductivity. Its principal values are 90.4, 114 and 379. The mean free path, weighted by the current, is 2.71 nm. That is so short that a real crystal's resistivity would begin to saturate.", "Carriers, in PBEsol: those of each spin have a plasma energy of 0.66 eV and 1.41 states per eV per atom, with λ = 0.16 and λ_tr = 0.18. λ_tr counts each collision by how much it turns the current.", "The two spins conduct alike along every direction, so the current isn't polarised.", "By Drude's formula, the resistivity is scaled from the plasma energies on the Fermi surface's mesh to the converged ones. On half as many points along each axis of that mesh, it differs by up to 57%. For a spin that carries much of the current, the density of states on the mesh for the Fermi surface is 4% above the converged one, so λ is probably about as much too high. The phonons' own mesh wasn't refined. At q = (0, 0, 0.5), q = (0, 0.25, 0), q = (0, 0.25, −0.5), q = (0.51, 0, 0.5), q = (0.51, 0.25, 0) and q = (0.51, 0.25, −0.5) in the reciprocal axes of the cell that is given, where a distortion would double the magnetic cell, the phonons are merely interpolated, so an instability there could be missed.", "The remaining notes are on the crystal's structure and ground state.", "The ground state's moments on uranium are the spins alone, without the orbital moments that spin–orbit coupling brings. The real moments on uranium, and their order, may be quite different, and in many such metals they vanish.", "In its magnetic order, a distortion strains the crystal by up to 1.5% and shifts atoms by up to 0.02 Å, which is averaged out in the structure that is given."], "on_the_method": {"known_error": "It leaves out magnons and disorder of the spins, and in our tests it gave 0.24 to 0.79 times the measured resistivities of seven magnets that are ordered at 300 K, and Fe's current a polarisation of 21%, against 77% measured in a film (arXiv:2412.20531), but no crystal in those tests has f electrons among its bands. Those runs had passed the checks that this one failed."}}, "run_times": {"this_property": ["PBEsol single point (12 atoms, 36 k-points, spin-polarised): 9 s on 4 vCPUs (AMD EPYC).", "PBEsol single point (12 atoms, 300 k-points, spin-polarised): 14 s on 16 vCPUs (AMD EPYC).", "PBEsol relaxation (12 atoms, 108 k-points, spin-polarised, 7 steps): 53 s on 16 vCPUs (AMD EPYC).", "PBEsol DFPT electron–phonon coupling with its ground state and Boltzmann resistivity (12 atoms, 108 k-points, 4-point q-mesh, 2,048-point fine k- and q-mesh, spin-polarised): 1.7 h on 60 vCPUs (Intel Xeon).", "Together these used 100 vCPU-hours."]}}